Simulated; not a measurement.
{"formula": "TaNiPtCu", "space_group": "I-4m2", "property": "electric field gradients and quadrupole couplings", "method": {"name": "r²SCAN", "program": "our DFT code", "known_error": "These runs use's own PAW data, which differ from the ground state's."}, "notes": ["The gradients are for atoms at rest. Vzz is the tensor's principal value of largest size. A coupling is the size of eQVzz/h, for the isotope's tabulated quadrupole moment Q (Stone, IAEA, INDC(NDS)-0833, 2021).", "Spin–orbit coupling is left out, which can move the gradients at and beside Ta and Pt. In our tests it moved some heavy elements' by next to nothing, and Bi's in Bi₂Se₃ by over half.", "We haven't compared a gradient at Pt with measurement, so the known error doesn't cover it."], "caution": "Some of these results are doubtful; see the notes after them.", "structure": {"cell": {"a": 3.791, "c": 7.579}, "sites": [["Ta", "2a", 0, 0, 0], ["Ni", "2c", 0, 0.5, 0.25], ["Pt", "2d", 0, 0.5, 0.75], ["Cu", "2b", 0, 0, 0.5]], "relaxed_in": "r²SCAN", "starting_structure": "a calculated one from the Alexandria database"}, "values": {"sites": {"Ta": {"Vzz_1e21_V_per_m2": 0.86, "asymmetry": 0.0, "isotope": "181Ta", "quadrupole_coupling_size_MHz": 66.2, "highest_NQR_line_MHz": 14.2}, "Ni": {"Vzz_1e21_V_per_m2": -3.69, "asymmetry": 0.0, "isotope": "61Ni", "quadrupole_coupling_size_MHz": 14.4, "highest_NQR_line_MHz": 7.22}, "Pt": {"Vzz_1e21_V_per_m2": -11.2, "asymmetry": 0.0, "Vzz_axis": "along c"}, "Cu": {"Vzz_1e21_V_per_m2": 0.05, "asymmetry": 0.0, "isotope": "63Cu", "quadrupole_coupling_size_MHz": 0.263, "highest_NQR_line_MHz": 0.131}}}, "ground_state": {"method": "r²SCAN", "program": "our DFT code", "energy_above_hull_meV_per_atom": 22, "magnetic_order": "none"}, "notes_on_the_results": {"notes": ["By Löwdin's projections in our DFT code, Pt's d orbitals hold 8.89 electrons, and dxy + dx²−y² − (dxz + dyz)/2 − dz² is +0.03, with z along the axis of Vzz. These counts move charge from anions to cations, so they compare only between sites with like neighbours, and to about 0.03 electron. A positive imbalance makes Vzz more positive, but uneven p orbitals, which aren't counted, often outweigh it.", "The gradient at Pt is what is left of large parts that cancel.", "The gradient at Ni is less sure than the known error says. In our repeats of gradients over 0.3 × 10²¹ V/m² that passed our other checks, our DFT code's and VASP's sizes differed by over a quarter at 17 of 48 sites of Ni, against 4% of the sites of most other elements.", "At Ta, Ni and Cu, a coarser mesh of k-points may change the gradient by up to a quarter, or by 0.04 × 10²¹ V/m² where it is small."]}, "run_times": {"this_property": ["Our DFT code, r²SCAN single point with electric field gradients (4 atoms, 18,000 k-points): 4.8 min on 4 vCPUs (Intel Xeon).", "Our DFT code, r²SCAN single point with electric field gradients on a coarser k-mesh as a check (4 atoms, 7,776 k-points): 39 s on 4 vCPUs (Intel Xeon).", "Our DFT code, r²SCAN single point (4 atoms, 3,888 k-points): 52 s on 4 vCPUs (AMD EPYC).", "Together these used 25 vCPU-minutes."]}}